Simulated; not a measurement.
{"formula": "Ba2CaSi4B2O14", "space_group": "I-42m", "property": "orbital make-up of the electronic states", "method": {"name": "r²SCAN, with Löwdin's projections of the states", "program": "our DFT code", "known_error": "In our tests on 61 crystals, our DFT code and VASP agreed within 0.05 eV on a centre and 1 point on a share nine times in ten, but another choice of orbitals often changes a share by 10 to 60% of itself, and typically moves a centre by 0.1 eV, or by 0.3 for an early metal's d and 0.7 for a metal's p."}, "notes": ["Our DFT code projects the states on free atoms' orbitals, made orthogonal by Löwdin's method, and our own script averages over energy, so counts and shares are approximate.", "A shell's centre is the mean energy of the middle 80% of its filled states, over all its element's atoms, and its marks are the means around their 10% and 90% points. Its count includes its share of the bonds, so a formally empty shell has one too.", "What a shell has below the lowest energy that is counted, as in the 2s bands of N, O and F, is left out, so its count can be short.", "Energies are from the valence-band top, and states are counted down to −12 eV, or −17 for Ba 5p. A shell may have gaps between its marks, so its centre is a mean and needn't be a level. Weight in a distant band can pull a mark far out, and the centre too.", "The shares of the highest filled and the lowest empty state are means over any states that are degenerate with them. Those within 0.3 eV can differ, since a flatter band nearby can outweigh that state.", "The empty d shells of Ba and Ca are projected on for the shares, and not for the counts.", "The d shells of Ba and Ca are wide enough to take in part of the neighbours' states, so their weight in the filled states can be too high.", "These states are calculated without spin–orbit coupling, which would split Ba 5p.", "The remaining notes are on the crystal's structure and ground state.", "The gap in r²SCAN is typically 20 to 30% too narrow, by our tests."], "caution": "Some of these results are doubtful; see the notes after them.", "structure": {"cell": {"a": 10.947, "c": 10.296}, "sites": [["Ba", "8i", 0.2048, 0.2048, 0.4991], ["Ca", "4e", 0, 0, 0.2553], ["Si", "16j", 0.0146, 0.2987, 0.7636], ["B", "8f", 0.167, 0, 0], ["O", "8i", 0.0937, 0.0937, 0.0664], ["O", "16j", 0.0029, 0.1969, 0.3455], ["O", "16j", 0.0604, 0.2462, 0.9023], ["O", "16j", 0.1107, 0.3765, 0.2116]], "relaxed_in": "r²SCAN", "starting_structure": "a measured one from the Crystallography Open Database"}, "values": {"filled_shells": {"Ba 5p": {"electrons_per_atom": 5.9, "centre_eV": -10.07, "lower_mark_eV": -10.2, "upper_mark_eV": -9.2}, "Si 3p": {"electrons_per_atom": 0.9, "centre_eV": -4.54, "lower_mark_eV": -7.5, "upper_mark_eV": -1.7}, "B 2p": {"electrons_per_atom": 1.1, "centre_eV": -5.3, "lower_mark_eV": -7.2, "upper_mark_eV": -2.5}, "O 2p": {"electrons_per_atom": 5.2, "centre_eV": -2.57, "lower_mark_eV": -6.7, "upper_mark_eV": -0.5}}, "shares_within_0.3_eV_of_the_valence_band_top_percent": {"O 2p": 96, "Ba 5d": 1, "the rest": 2}, "shares_within_0.3_eV_of_the_conduction_band_bottom_percent": {"Ba 5d": 18, "O 2p": 3, "Si 3p": 3, "Ca 3d": 2, "the rest": 74}, "shares_of_the_highest_filled_state_percent": {"O 2p": 96, "Ba 5d": 1, "Ca 3d": 1, "the rest": 2}, "shares_of_the_lowest_empty_state_percent": {"Ba 5d": 15, "Si 3p": 2, "O 2p": 2, "Ca 3d": 1, "the rest": 80}}, "ground_state": {"method": "r²SCAN", "program": "our DFT code", "energy_above_hull_meV_per_atom": 0, "magnetic_order": "none"}, "notes_on_the_results": {"notes": ["The highest energy at which Ba 5p holds most of the states is −9.91 eV, and the next band begins 0.90 eV above that.", "The rest of the states lies in shells that aren't named, such as most elements' outer s, or in no orbital, as between the atoms. At the conduction-band bottom it is so large that the named shells are a poor description. Most metals' empty p shells aren't projected on, so their neighbours' counts and shares take in part of that weight."]}, "run_times": {"this_property": ["Our DFT code, r²SCAN single point with density of states, 2 runs (46 atoms, 4×4×4 k-mesh, 8×8×8 k-mesh for the density of states): 2.2 to 2.3 min each on 16 vCPUs (AMD EPYC).", "Of these, the runs added for the analysis of the shells (methods run: r²SCAN) used 36 vCPU-minutes.", "Of these, the runs added for the analysis of the band edges (methods run: r²SCAN) used 37 vCPU-minutes.", "A calculation may also rest on runs that weren't added for it."]}}